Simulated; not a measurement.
{"material": "NbB on InAlAs₂(001)", "family": "metallic compounds on III–V and II–VI semiconductors", "design": {"semiconductor": "InAlAs2", "face": "(001)", "contact": "NbB"}, "name": "NbB on InAlAs₂(001)", "semiconductor": "InAlAs2", "semiconductor_face": "(001)", "contact": "NbB", "contact_structure": "relaxed from COD 1511254", "contact_space_group": "Cmcm", "spin": "none, so any magnetic order is left out", "terminating_element": null, "segregated_element": null, "method": "Periodic cells of alternating semiconductor and contact, each with two interfaces and its own orientation of the contact, which takes the strain. The learned potential PET-MAD chose each cell's endings and arrangement. Our DFT code then relaxed all but the semiconductor's middle in r²SCAN (PAW, 480 eV). A barrier joins r²SCAN's Fermi level to the bulk's HSE06 band edges through the electrostatic potential in that middle, with spin–orbit coupling in the valence edge. It and the interface energy are means of the cell's two interfaces. The interface energy is against the bulk semiconductor and the strained contact, whose strain energy is the learned potential's, at the chemical potentials given, which are in the middle of any range that is left free, and against the pure element for any added atoms. That with no reservoir has each cell at the potentials that favour it least, of those that the two crystals allow with the difference between the two mixed elements held as given. A relaxation has settled once its forces are under 0.12 eV/Å and the next step promises under 0.03 eV, or once they are under 0.35 eV/Å and two steps have gained under 0.03 eV.", "check_against_measurements": {"summary": "This method failed its comparison with measurements on such contacts. Against 47 published barriers of cleanly laid contacts on III–V crystals, nearly all pure metals and two on an antimony-covered face, it was 0.30 eV off (root mean square), and 0.19 eV too low on average. The difference between two contacts on one crystal was 0.22 eV off, which is worse than the 0.17 eV of predicting none, though the difference between two semiconductors under one metal did beat that. These compounds, the ordered alloys and interface energies are unchecked. So these values are this method's, and aren't known to be a real contact's.", "properties": {}}, "notes": ["arsenic's chemical potential is against its layers as r²SCAN relaxed them, which lie much further apart than in grey arsenic", "every interface is clean and at 0 K; the search lets the outer 3 to 4 Å of each crystal mix, which for a reactive metal can take up most or all of the contact, as that may be only 11 Å thick", "the search is short and can miss the lowest arrangement, and the barriers have no image lowering or band bending", "the k-mesh is shifted to leave out the zone's centre, so states at a band's very edge aren't sampled; a negative barrier means that the Fermi level lies in the band, and its size is rough", "VASP supplied the band edges' small steps from the k-mesh to the true extrema, and the spin–orbit shift", "the two mixed elements' chemical potentials differ as the energies of formation of InAs and AlAs do, or as nearly as the contact allows", "InAlAs₂ is an ordered crystal, which stands for the alloy with equal parts"], "caution": "Some of these results are doubtful; see the notes after them.", "electron_barrier_eV": 0.56, "hole_barrier_eV": 0.8, "hse06_band_gap_eV": 1.36, "interface_energy_J_per_m2": 1.76, "interface_energy_with_no_reservoir_J_per_m2": 2.49, "values_are": "means over the cells", "cells_without_a_result": 0, "barrier_standard_error_eV": 0.11, "barrier_standard_error_is": "from the difference between a cell's two interfaces", "chemical_potentials_against_the_elements_eV": {"In": -0.37, "Al": -0.85, "As": -0.37, "Nb": -0.85, "B": -0.85}, "cells": [{"contact_face": "(010)", "contact_strains_percent": [3.7, -0.4], "area_angstrom2": 86.3, "formula": "Al20As47B47In20Nb48", "electron_barrier_eV": 0.6, "hole_barrier_eV": 0.76, "interface_energy_J_per_m2": 1.68, "rough_electron_barriers_at_the_semiconductors_upper_and_lower_faces_from_the_field_in_its_middle_eV": [0.74, 0.47], "k_mesh": [4, 4, 1], "largest_force_eV_per_angstrom": 0.119, "relaxation_settled": true, "thickest_mixed_layer_angstrom": 0.0, "contact_atoms": 95, "contact_atoms_over_3.6_angstrom_from_the_semiconductors": 55, "structure_from_the_learned_potential": {"lattice_angstrom": [[4.156, 8.311, 0.0], [-8.311, 4.156, 0.0], [0.501, 4.707, 38.226]], "species": ["Nb", "Nb", "Nb", "Nb", "Nb", "Nb", "Nb", "Nb", "B", "B", "B", "B", "B", "B", "B", "B", "B", "B", "B", "B", "B", "B", "B", "Nb", "Nb", "Nb", "Nb", "Nb", "Nb", "Nb", "Nb", "As", "As", "As", "As", "As", "As", "In", "In", "In", "In", "In", "As", "As", "As", "As", "As", "Al", "Al", "Al", "Al", "Al", "As", "As", "As", "As", "As", "In", "In", "In", "In", "In", "As", "As", "As", "As", "As", "Al", "Al", "Al", "Al", "Al", "As", "As", "As", "As", "As", "In", "In", "In", "In", "In", "As", "As", "As", "As", "As", "Al", "Al", "Al", "Al", "Al", "As", "As", "As", "As", "As", "In", "In", "In", "In", "In", "As", "As", "As", "As", "As", "Al", "Al", "Al", "Al", "Al", "As", "As", "As", "As", "As", "As", "Nb", "Nb", "Nb", "Nb", "Nb", "Nb", "Nb", "Nb", "B", "B", "B", "B", "B", "B", "B", "B", "B", "B", "B", "B", "B", "B", "B", "B", "Nb", "Nb", "Nb", "Nb", "Nb", "Nb", "Nb", "Nb", "Nb", "Nb", "Nb", "Nb", "Nb", "Nb", "Nb", "Nb", "B", "B", "B", "B", "B", "B", "B", "B", "B", "B", "B", "B", "B", "B", "B", "B", "Nb", "Nb", "Nb", "Nb", "Nb", "Nb", "Nb", "Nb"], "cartesian_positions_angstrom": [[0.555, 7.773, -15.95], [1.615, 4.645, -15.952], [-5.705, 5.67, -15.945], [-0.501, 0.49, -15.94], [-4.68, 2.541, -15.928], [-3.608, 9.82, -15.911], [-1.554, 3.63, -15.904], [-2.572, 6.687, -15.891], [-0.388, 5.714, -15.268], [0.531, 2.572, -15.23], [-3.706, 4.597, -15.207], [-2.578, 1.548, -15.2], [2.635, 6.709, -15.201], [-6.736, 3.582, -15.178], [-1.554, 8.784, -15.166], [-4.652, 7.748, -15.165], [-6.222, 7.245, -14.309], [-5.174, 4.107, -14.285], [-4.133, 11.4, -14.266], [0.005, 9.296, -14.261], [-3.101, 8.23, -14.256], [1.064, 6.199, -14.237], [-1.034, 2.078, -14.22], [0.016, 4.143, -13.502], [2.102, 8.284, -13.493], [-7.235, 5.172, -13.476], [-1.022, 7.194, -13.466], [-4.164, 6.176, -13.397], [-5.186, 9.342, -13.336], [-3.106, 3.033, -13.334], [-2.07, 10.347, -13.294], [-1.964, 5.098, -12.146], [-6.353, 7.306, -12.081], [0.079, 9.109, -12.08], [-4.212, 11.605, -12.069], [-3.08, 8.212, -11.971], [-5.216, 4.163, -11.986], [-2.073, 2.371, -10.621], [2.112, 5.914, -10.597], [-2.078, 10.379, -10.159], [-2.088, 6.471, -9.936], [-6.234, 5.73, -9.896], [-0.186, 2.053, -8.694], [0.187, 6.296, -8.703], [-4.031, 2.119, -8.678], [-4.266, 10.362, -8.661], [-4.16, 6.244, -8.417], [-4.138, 4.094, -7.188], [-4.163, 8.388, -7.184], [-0.076, -0.028, -7.291], [0.01, 4.175, -7.327], [0.07, 8.369, -7.297], [-6.278, 4.154, -5.938], [-6.264, 8.314, -5.909], [2.074, 8.311, -5.883], [-2.035, 4.153, -5.91], [-2.028, 8.316, -5.935], [-2.078, 10.389, -4.298], [-6.233, 6.233, -4.298], [2.078, 6.233, -4.298], [-2.078, 2.078, -4.298], [-2.078, 6.233, -4.298], [-4.156, 2.078, -2.695], [-4.156, 6.233, -2.695], [-4.156, 10.389, -2.695], [0.0, 2.078, -2.695], [0.0, 6.233, -2.695], [-4.156, 4.156, -1.348], [-4.156, 8.311, -1.348], [0.0, 0.0, -1.348], [0.0, 4.156, -1.348], [0.0, 8.311, -1.348], [-6.233, 4.156, 0.0], [-6.233, 8.311, 0.0], [2.078, 8.311, 0.0], [-2.078, 4.156, 0.0], [-2.078, 8.311, 0.0], [-2.078, 10.389, 1.603], [-6.233, 6.233, 1.603], [2.078, 6.233, 1.603], [-2.078, 2.078, 1.603], [-2.078, 6.233, 1.603], [-4.156, 2.078, 3.206], [-4.156, 6.233, 3.206], [-4.156, 10.389, 3.206], [0.0, 2.078, 3.206], [0.0, 6.233, 3.206], [-4.156, 4.156, 4.554], [-4.156, 8.311, 4.554], [0.0, 0.0, 4.554], [0.0, 4.156, 4.554], [0.0, 8.311, 4.554], [-6.203, 4.109, 5.921], [-6.234, 8.306, 5.88], [2.046, 8.346, 5.922], [-2.105, 4.186, 5.907], [-2.052, 8.268, 5.906], [-6.095, 6.224, 7.468], [1.938, 6.232, 7.469], [-2.259, 2.135, 7.529], [-1.904, 10.32, 7.528], [-2.078, 6.228, 7.568], [-0.007, 2.139, 8.846], [-4.152, 10.31, 8.849], [-0.048, 6.273, 9.249], [-4.108, 6.18, 9.249], [-0.003, 10.384, 9.406], [4.155, 8.302, 9.999], [0.162, 4.066, 10.344], [-4.316, 8.383, 10.351], [0.084, 8.281, 10.89], [-4.243, 4.176, 10.888], [2.404, 7.777, 11.502], [-6.562, 4.672, 11.504], [2.076, 4.148, 12.0], [-2.97, 9.488, 12.198], [-1.174, 2.963, 12.201], [-2.072, 6.224, 12.226], [-7.203, 6.207, 13.543], [3.052, 6.245, 13.542], [-4.156, 7.295, 13.574], [0.007, 5.156, 13.578], [-6.187, 3.182, 13.586], [2.037, 9.272, 13.589], [-3.127, 4.138, 13.587], [-1.023, 8.311, 13.588], [-4.154, 2.07, 14.392], [0.001, -0.008, 14.4], [-5.154, 5.208, 14.406], [1.002, 7.243, 14.408], [-2.077, 6.225, 14.414], [-3.129, 9.356, 14.421], [-1.022, 3.096, 14.424], [2.08, 4.148, 14.469], [-4.677, 8.827, 15.354], [0.524, 3.625, 15.357], [-3.633, 5.715, 15.359], [-0.52, 6.737, 15.362], [-6.745, 4.68, 15.365], [2.594, 7.772, 15.365], [-1.551, 9.867, 15.367], [-2.601, 2.587, 15.37], [-3.634, 10.903, 16.099], [-0.514, 1.549, 16.1], [-2.598, 7.79, 16.098], [-1.552, 4.664, 16.1], [-5.707, 6.75, 16.116], [1.558, 5.702, 16.117], [-4.669, 3.634, 16.122], [0.52, 8.82, 16.121], [-1.557, 9.866, 17.949], [-0.52, 6.748, 17.95], [2.601, 7.785, 17.95], [-4.674, 8.824, 17.952], [-3.633, 5.711, 17.949], [-2.591, 2.593, 17.948], [0.522, 3.63, 17.953], [-6.748, 4.668, 17.951], [-2.596, 7.788, 18.678], [-1.554, 4.673, 18.679], [1.56, 5.708, 18.684], [-5.711, 6.744, 18.687], [-4.672, 3.633, 18.684], [0.523, 8.826, 18.679], [-0.514, 1.55, 18.683], [-3.633, 10.902, 18.682], [-1.038, 8.311, 19.725], [0.002, 5.192, 19.722], [3.115, 6.227, 19.722], [-4.158, 7.263, 19.726], [-3.109, 4.156, 19.719], [-2.068, 1.034, 19.719], [1.043, 2.069, 19.73], [-6.23, 3.107, 19.731], [-2.074, 6.242, 20.459], [-1.026, 3.116, 20.45], [2.078, 4.146, 20.454], [-5.197, 5.178, 20.462], [-4.149, 2.073, 20.455], [1.034, 7.277, 20.454], [0.017, -0.012, 20.46], [-3.119, 9.34, 20.457]]}, "structure_relaxed_in_r2scan": {"lattice_angstrom": [[4.156, 8.311, 0.0], [-8.311, 4.156, 0.0], [0.484, 4.712, 38.263]], "species": ["Nb", "Nb", "Nb", "Nb", "Nb", "Nb", "Nb", "Nb", "B", "B", "B", "B", "B", "B", "B", "B", "B", "B", "B", "B", "B", "B", "B", "Nb", "Nb", "Nb", "Nb", "Nb", "Nb", "Nb", "Nb", "As", "As", "As", "As", "As", "As", "In", "In", "In", "In", "In", "As", "As", "As", "As", "As", "Al", "Al", "Al", "Al", "Al", "As", "As", "As", "As", "As", "In", "In", "In", "In", "In", "As", "As", "As", "As", "As", "Al", "Al", "Al", "Al", "Al", "As", "As", "As", "As", "As", "In", "In", "In", "In", "In", "As", "As", "As", "As", "As", "Al", "Al", "Al", "Al", "Al", "As", "As", "As", "As", "As", "In", "In", "In", "In", "In", "As", "As", "As", "As", "As", "Al", "Al", "Al", "Al", "Al", "As", "As", "As", "As", "As", "As", "Nb", "Nb", "Nb", "Nb", "Nb", "Nb", "Nb", "Nb", "B", "B", "B", "B", "B", "B", "B", "B", "B", "B", "B", "B", "B", "B", "B", "B", "Nb", "Nb", "Nb", "Nb", "Nb", "Nb", "Nb", "Nb", "Nb", "Nb", "Nb", "Nb", "Nb", "Nb", "Nb", "Nb", "B", "B", "B", "B", "B", "B", "B", "B", "B", "B", "B", "B", "B", "B", "B", "B", "Nb", "Nb", "Nb", "Nb", "Nb", "Nb", "Nb", "Nb"], "cartesian_positions_angstrom": [[0.563, 7.763, -15.97], [1.622, 4.644, -15.976], [-5.68, 5.67, -15.979], [-0.487, 0.492, -15.974], [-4.661, 2.529, -15.964], [-3.598, 9.811, -15.953], [-1.538, 3.618, -15.935], [-2.562, 6.684, -15.925], [-0.388, 5.717, -15.278], [0.544, 2.556, -15.253], [-3.675, 4.601, -15.213], [-2.56, 1.544, -15.214], [2.649, 6.7, -15.205], [-6.724, 3.576, -15.199], [-1.539, 8.79, -15.191], [-4.644, 7.736, -15.193], [-6.202, 7.232, -14.346], [-5.171, 4.088, -14.313], [-4.119, 11.378, -14.304], [0.022, 9.308, -14.304], [-3.086, 8.236, -14.284], [1.093, 6.196, -14.249], [-1.032, 2.067, -14.244], [0.035, 4.135, -13.537], [2.12, 8.29, -13.495], [-7.25, 5.167, -13.482], [-0.992, 7.209, -13.472], [-4.156, 6.174, -13.389], [-5.173, 9.319, -13.363], [-3.098, 3.03, -13.377], [-2.066, 10.335, -13.295], [-1.935, 5.106, -12.187], [-6.373, 7.288, -12.088], [0.104, 9.123, -12.077], [-4.203, 11.577, -12.062], [-3.062, 8.213, -11.957], [-5.201, 4.141, -12.028], [-2.162, 2.462, -10.526], [2.159, 5.829, -10.508], [-2.096, 10.448, -10.132], [-2.085, 6.484, -9.949], [-6.301, 5.59, -9.893], [-0.208, 2.101, -8.666], [0.175, 6.269, -8.674], [-4.08, 2.111, -8.616], [-4.255, 10.37, -8.599], [-4.191, 6.245, -8.447], [-4.146, 4.124, -7.183], [-4.173, 8.358, -7.18], [-0.085, 0.004, -7.284], [-0.004, 4.178, -7.307], [0.052, 8.344, -7.285], [-6.286, 4.16, -5.925], [-6.271, 8.31, -5.893], [2.064, 8.313, -5.874], [-2.048, 4.161, -5.892], [-2.042, 8.31, -5.919], [-2.078, 10.389, -4.298], [-6.233, 6.233, -4.298], [2.078, 6.233, -4.298], [-2.078, 2.078, -4.298], [-2.078, 6.233, -4.298], [-4.156, 2.078, -2.695], [-4.156, 6.233, -2.695], [-4.156, 10.389, -2.695], [0.0, 2.078, -2.695], [0.0, 6.233, -2.695], [-4.156, 4.156, -1.348], [-4.156, 8.311, -1.348], [0.0, 0.0, -1.348], [0.0, 4.156, -1.348], [0.0, 8.311, -1.348], [-6.233, 4.156, 0.0], [-6.233, 8.311, 0.0], [2.078, 8.311, 0.0], [-2.078, 4.156, 0.0], [-2.078, 8.311, 0.0], [-2.078, 10.389, 1.603], [-6.233, 6.233, 1.603], [2.078, 6.233, 1.603], [-2.078, 2.078, 1.603], [-2.078, 6.233, 1.603], [-4.156, 2.078, 3.206], [-4.156, 6.233, 3.206], [-4.156, 10.389, 3.206], [0.0, 2.078, 3.206], [0.0, 6.233, 3.206], [-4.156, 4.156, 4.554], [-4.156, 8.311, 4.554], [0.0, 0.0, 4.554], [0.0, 4.156, 4.554], [0.0, 8.311, 4.554], [-6.204, 4.109, 5.911], [-6.233, 8.308, 5.88], [2.049, 8.353, 5.91], [-2.1, 4.184, 5.894], [-2.056, 8.276, 5.894], [-6.102, 6.218, 7.464], [1.945, 6.242, 7.463], [-2.241, 2.137, 7.523], [-1.916, 10.323, 7.522], [-2.078, 6.229, 7.549], [0.001, 2.138, 8.845], [-4.158, 10.317, 8.844], [-0.047, 6.279, 9.224], [-4.108, 6.178, 9.226], [-0.001, 10.384, 9.364], [4.152, 8.304, 10.031], [0.142, 4.08, 10.339], [-4.3, 8.377, 10.34], [0.079, 8.296, 10.869], [-4.244, 4.16, 10.867], [2.367, 7.745, 11.484], [-6.529, 4.71, 11.482], [2.078, 4.148, 12.006], [-2.972, 9.51, 12.157], [-1.182, 2.948, 12.159], [-2.074, 6.227, 12.255], [-7.206, 6.225, 13.545], [3.051, 6.23, 13.546], [-4.164, 7.323, 13.566], [0.011, 5.128, 13.567], [-6.188, 3.176, 13.579], [2.033, 9.277, 13.581], [-3.103, 4.116, 13.584], [-1.05, 8.341, 13.58], [-4.153, 2.071, 14.405], [0.002, -0.006, 14.417], [-5.158, 5.222, 14.395], [1.003, 7.232, 14.394], [-2.076, 6.226, 14.419], [-3.13, 9.37, 14.436], [-1.024, 3.084, 14.443], [2.079, 4.149, 14.524], [-4.678, 8.826, 15.38], [0.523, 3.625, 15.382], [-3.644, 5.722, 15.354], [-0.509, 6.733, 15.352], [-6.747, 4.685, 15.348], [2.593, 7.767, 15.349], [-1.552, 9.876, 15.374], [-2.6, 2.58, 15.375], [-3.646, 10.908, 16.123], [-0.508, 1.546, 16.123], [-2.594, 7.797, 16.12], [-1.557, 4.654, 16.119], [-5.707, 6.749, 16.143], [1.55, 5.703, 16.142], [-4.67, 3.641, 16.124], [0.519, 8.814, 16.123], [-1.555, 9.865, 17.946], [-0.522, 6.744, 17.957], [2.598, 7.779, 17.956], [-4.673, 8.824, 17.958], [-3.632, 5.712, 17.955], [-2.596, 2.593, 17.952], [0.519, 3.627, 17.963], [-6.748, 4.67, 17.959], [-2.589, 7.793, 18.683], [-1.564, 4.671, 18.685], [1.558, 5.71, 18.695], [-5.71, 6.742, 18.697], [-4.674, 3.627, 18.689], [0.52, 8.828, 18.682], [-0.522, 1.547, 18.691], [-3.63, 10.898, 18.691], [-1.039, 8.318, 19.736], [-0.002, 5.191, 19.732], [3.116, 6.226, 19.73], [-4.16, 7.264, 19.737], [-3.113, 4.151, 19.731], [-2.075, 1.034, 19.731], [1.037, 2.062, 19.74], [-6.226, 3.097, 19.738], [-2.081, 6.245, 20.465], [-1.03, 3.115, 20.462], [2.072, 4.144, 20.462], [-5.197, 5.18, 20.471], [-4.154, 2.075, 20.461], [1.035, 7.272, 20.461], [0.013, -0.021, 20.466], [-3.12, 9.342, 20.468]]}}, {"contact_face": "(110)", "contact_strains_percent": [-0.6, -2.2], "area_angstrom2": 86.3, "formula": "Al20As48B48In20Nb60", "electron_barrier_eV": 0.57, "hole_barrier_eV": 0.79, "interface_energy_J_per_m2": 1.69, "rough_electron_barriers_at_the_semiconductors_upper_and_lower_faces_from_the_field_in_its_middle_eV": [0.45, 0.7], "k_mesh": [4, 4, 1], "largest_force_eV_per_angstrom": 0.077, "relaxation_settled": true, "thickest_mixed_layer_angstrom": 0.0, "contact_atoms": 108, "contact_atoms_over_3.6_angstrom_from_the_semiconductors": 80, "structure_from_the_learned_potential": {"lattice_angstrom": [[4.156, 8.311, 0.0], [-8.311, 4.156, 0.0], [-1.469, 1.568, 40.237]], "species": ["Nb", "Nb", "Nb", "Nb", "Nb", "Nb", "B", "B", "B", "B", "B", "B", "B", "B", "B", "B", "B", "B", "Nb", "Nb", "Nb", "Nb", "Nb", "Nb", "Nb", "Nb", "Nb", "Nb", "Nb", "Nb", "As", "As", "As", "As", "As", "As", "As", "In", "In", "In", "In", "In", "As", "As", "As", "As", "As", "Al", "Al", "Al", "Al", "Al", "As", "As", "As", "As", "As", "In", "In", "In", "In", "In", "As", "As", "As", "As", "As", "Al", "Al", "Al", "Al", "Al", "As", "As", "As", "As", "As", "In", "In", "In", "In", "In", "As", "As", "As", "As", "As", "Al", "Al", "Al", "Al", "Al", "As", "As", "As", "As", "As", "In", "In", "In", "In", "In", "As", "As", "As", "As", "As", "Al", "Al", "Al", "Al", "Al", "As", "As", "As", "As", "As", "As", "Nb", "Nb", "Nb", "Nb", "Nb", "Nb", "Nb", "Nb", "Nb", "Nb", "Nb", "Nb", "B", "B", "B", "B", "B", "B", "B", "B", "B", "B", "B", "B", "Nb", "Nb", "Nb", "Nb", "Nb", "Nb", "Nb", "Nb", "Nb", "Nb", "Nb", "Nb", "B", "B", "B", "B", "B", "B", "B", "B", "B", "B", "B", "B", "Nb", "Nb", "Nb", "Nb", "Nb", "Nb", "Nb", "Nb", "Nb", "Nb", "Nb", "Nb", "B", "B", "B", "B", "B", "B", "B", "B", "B", "B", "B", "B", "Nb", "Nb", "Nb", "Nb", "Nb", "Nb"], "cartesian_positions_angstrom": [[0.282, 1.001, -16.566], [2.357, 5.144, -16.549], [-5.257, 3.763, -16.548], [-2.488, 2.391, -16.547], [-0.421, 6.531, -16.532], [-3.181, 7.912, -16.524], [3.356, 7.146, -15.656], [0.584, 8.534, -15.636], [-2.184, 9.911, -15.629], [1.275, 3.005, -15.623], [-4.246, 5.768, -15.614], [-1.486, 4.396, -15.595], [-6.064, 5.622, -15.294], [1.568, 7.017, -15.296], [-3.991, 9.784, -15.273], [-0.518, 2.847, -15.255], [-1.213, 8.387, -15.248], [-3.299, 4.231, -15.241], [2.573, 9.013, -14.46], [-5.079, 7.598, -14.463], [-3.01, 11.764, -14.449], [0.469, 4.842, -14.42], [-0.217, 10.385, -14.397], [-2.306, 6.207, -14.303], [2.859, 6.201, -13.491], [0.162, 7.532, -13.5], [0.859, 2.026, -13.471], [-4.795, 4.864, -13.472], [-2.703, 8.96, -13.477], [-1.942, 3.417, -13.449], [1.155, 9.571, -12.303], [-1.654, 11.083, -12.297], [3.909, 8.27, -12.271], [0.121, 3.869, -11.882], [-4.718, 8.53, -11.879], [-2.949, 5.068, -11.762], [-1.645, 7.422, -11.736], [1.424, 6.204, -10.974], [-5.939, 6.201, -10.872], [-1.861, 2.452, -10.238], [-2.171, 10.299, -9.862], [-2.142, 6.224, -9.42], [0.252, 2.029, -8.747], [-4.477, 10.389, -8.746], [-4.034, 2.124, -8.626], [0.265, 6.181, -8.546], [-4.503, 6.277, -8.504], [-4.213, 4.165, -7.196], [-4.219, 8.42, -7.256], [-0.01, -0.029, -7.355], [0.082, 4.029, -7.274], [0.085, 8.338, -7.242], [-6.292, 4.139, -5.898], [-6.232, 8.313, -5.851], [2.132, 8.32, -5.899], [-2.053, 4.16, -5.95], [-2.068, 8.312, -5.965], [-2.078, 10.389, -4.298], [-6.233, 6.233, -4.298], [2.078, 6.233, -4.298], [-2.078, 2.078, -4.298], [-2.078, 6.233, -4.298], [-4.156, 2.078, -2.695], [-4.156, 6.233, -2.695], [-4.156, 10.389, -2.695], [0.0, 2.078, -2.695], [0.0, 6.233, -2.695], [-4.156, 4.156, -1.348], [-4.156, 8.311, -1.348], [0.0, 0.0, -1.348], [0.0, 4.156, -1.348], [0.0, 8.311, -1.348], [-6.233, 4.156, 0.0], [-6.233, 8.311, 0.0], [2.078, 8.311, 0.0], [-2.078, 4.156, 0.0], [-2.078, 8.311, 0.0], [-2.078, 10.389, 1.603], [-6.233, 6.233, 1.603], [2.078, 6.233, 1.603], [-2.078, 2.078, 1.603], [-2.078, 6.233, 1.603], [-4.156, 2.078, 3.206], [-4.156, 6.233, 3.206], [-4.156, 10.389, 3.206], [0.0, 2.078, 3.206], [0.0, 6.233, 3.206], [-4.156, 4.156, 4.554], [-4.156, 8.311, 4.554], [0.0, 0.0, 4.554], [0.0, 4.156, 4.554], [0.0, 8.311, 4.554], [-6.242, 4.164, 5.911], [-6.213, 8.232, 5.916], [2.073, 8.342, 5.922], [-2.083, 4.173, 5.844], [-2.08, 8.302, 5.96], [2.158, 6.198, 7.414], [-2.182, 2.164, 7.476], [-2.068, 6.169, 7.513], [-2.101, 10.422, 7.527], [-6.2, 6.18, 7.598], [0.103, 6.182, 9.035], [-0.11, 2.194, 9.041], [-4.071, 5.942, 9.177], [-4.215, 2.222, 9.185], [-4.178, 10.396, 9.167], [0.1, 8.338, 10.193], [-3.966, 8.126, 10.256], [-0.252, 0.146, 10.401], [0.137, 4.207, 10.526], [-4.222, 4.008, 11.017], [-1.848, 7.883, 11.619], [-5.932, 7.71, 11.669], [-6.623, 5.168, 11.674], [1.859, 8.452, 11.869], [-1.842, 4.229, 12.055], [-2.888, 10.18, 12.221], [-3.074, 2.234, 13.443], [-3.821, 7.815, 13.456], [-0.298, 0.782, 13.477], [-1.001, 6.378, 13.525], [-5.755, 3.636, 13.53], [1.698, 5.089, 13.568], [-6.215, 6.423, 14.272], [-1.355, 9.148, 14.325], [-3.411, 5.035, 14.329], [-0.65, 3.575, 14.402], [1.394, 7.753, 14.427], [-4.159, 10.52, 14.462], [-1.745, 1.437, 15.232], [-2.457, 6.996, 15.235], [-5.24, 8.379, 15.253], [-7.28, 4.2, 15.258], [-4.495, 2.795, 15.264], [0.295, 5.586, 15.31], [-4.266, 6.829, 15.576], [0.601, 9.594, 15.591], [3.365, 8.223, 15.626], [-1.497, 5.438, 15.628], [1.283, 4.053, 15.632], [-2.164, 10.973, 15.628], [-2.546, 3.298, 16.509], [-5.316, 4.686, 16.508], [-3.25, 8.836, 16.52], [0.227, 1.904, 16.521], [-0.496, 7.454, 16.541], [2.282, 6.065, 16.562], [-5.693, 7.406, 17.438], [-3.609, 11.564, 17.458], [-0.161, 4.637, 17.467], [1.925, 8.802, 17.447], [-2.931, 6.028, 17.439], [-0.84, 10.179, 17.45], [-6.764, 5.255, 18.372], [-4.694, 9.407, 18.386], [-1.226, 2.484, 18.373], [0.841, 6.642, 18.391], [-3.997, 3.872, 18.37], [-1.928, 8.026, 18.382], [-5.801, 3.72, 18.728], [-3.732, 7.873, 18.734], [-0.262, 0.949, 18.734], [1.809, 5.099, 18.747], [-3.034, 2.338, 18.73], [-0.967, 6.489, 18.742], [-2.727, 9.877, 19.663], [-4.803, 5.722, 19.658], [2.814, 7.106, 19.661], [0.739, 2.949, 19.658], [0.04, 8.494, 19.66], [-2.037, 4.338, 19.658], [-5.173, 8.443, 20.566], [-7.249, 4.289, 20.561], [0.364, 5.676, 20.566], [-1.71, 1.521, 20.558], [-2.409, 7.061, 20.566], [-4.482, 2.908, 20.561], [-6.247, 6.292, 21.484], [-4.173, 10.444, 21.489], [-0.708, 3.525, 21.478], [1.367, 7.677, 21.48], [-3.48, 4.912, 21.484], [-1.406, 9.062, 21.487], [-5.286, 4.757, 21.842], [-3.211, 8.91, 21.849], [0.256, 1.984, 21.836], [2.333, 6.138, 21.844], [-2.517, 3.374, 21.837], [-0.443, 7.526, 21.842], [-2.209, 10.912, 22.776], [-4.286, 6.756, 22.789], [3.334, 8.136, 22.765], [1.256, 3.983, 22.77], [0.56, 9.529, 22.756], [-1.52, 5.371, 22.78]]}, "structure_relaxed_in_r2scan": {"lattice_angstrom": [[4.156, 8.311, 0.0], [-8.311, 4.156, 0.0], [-1.484, 1.571, 40.235]], "species": ["Nb", "Nb", "Nb", "Nb", "Nb", "Nb", "B", "B", "B", "B", "B", "B", "B", "B", "B", "B", "B", "B", "Nb", "Nb", "Nb", "Nb", "Nb", "Nb", "Nb", "Nb", "Nb", "Nb", "Nb", "Nb", "As", "As", "As", "As", "As", "As", "As", "In", "In", "In", "In", "In", "As", "As", "As", "As", "As", "Al", "Al", "Al", "Al", "Al", "As", "As", "As", "As", "As", "In", "In", "In", "In", "In", "As", "As", "As", "As", "As", "Al", "Al", "Al", "Al", "Al", "As", "As", "As", "As", "As", "In", "In", "In", "In", "In", "As", "As", "As", "As", "As", "Al", "Al", "Al", "Al", "Al", "As", "As", "As", "As", "As", "In", "In", "In", "In", "In", "As", "As", "As", "As", "As", "Al", "Al", "Al", "Al", "Al", "As", "As", "As", "As", "As", "As", "Nb", "Nb", "Nb", "Nb", "Nb", "Nb", "Nb", "Nb", "Nb", "Nb", "Nb", "Nb", "B", "B", "B", "B", "B", "B", "B", "B", "B", "B", "B", "B", "Nb", "Nb", "Nb", "Nb", "Nb", "Nb", "Nb", "Nb", "Nb", "Nb", "Nb", "Nb", "B", "B", "B", "B", "B", "B", "B", "B", "B", "B", "B", "B", "Nb", "Nb", "Nb", "Nb", "Nb", "Nb", "Nb", "Nb", "Nb", "Nb", "Nb", "Nb", "B", "B", "B", "B", "B", "B", "B", "B", "B", "B", "B", "B", "Nb", "Nb", "Nb", "Nb", "Nb", "Nb"], "cartesian_positions_angstrom": [[0.299, 1.017, -16.568], [2.375, 5.169, -16.544], [-5.236, 3.787, -16.545], [-2.47, 2.413, -16.544], [-0.404, 6.552, -16.527], [-3.16, 7.934, -16.531], [3.37, 7.163, -15.667], [0.595, 8.544, -15.641], [-2.167, 9.922, -15.633], [1.293, 3.024, -15.609], [-4.229, 5.782, -15.597], [-1.473, 4.413, -15.571], [-6.045, 5.642, -15.287], [1.576, 7.027, -15.278], [-3.968, 9.796, -15.276], [-0.506, 2.867, -15.25], [-1.204, 8.402, -15.24], [-3.283, 4.253, -15.223], [2.584, 9.036, -14.463], [-5.043, 7.638, -14.427], [-2.983, 11.789, -14.462], [0.496, 4.885, -14.363], [-0.199, 10.406, -14.392], [-2.283, 6.248, -14.214], [2.934, 6.253, -13.486], [0.159, 7.594, -13.49], [0.847, 2.033, -13.481], [-4.774, 4.862, -13.463], [-2.678, 9.015, -13.448], [-1.943, 3.414, -13.434], [1.202, 9.579, -12.293], [-1.624, 11.141, -12.295], [3.92, 8.31, -12.269], [0.12, 3.857, -11.872], [-4.725, 8.577, -11.842], [-2.97, 5.068, -11.701], [-1.604, 7.44, -11.678], [1.355, 6.2, -11.004], [-5.942, 6.229, -10.848], [-1.933, 2.513, -10.169], [-2.275, 10.003, -10.012], [-2.155, 6.186, -9.372], [0.233, 2.046, -8.748], [-4.492, 10.367, -8.721], [-4.146, 2.087, -8.657], [0.26, 6.178, -8.537], [-4.524, 6.269, -8.474], [-4.246, 4.134, -7.21], [-4.227, 8.414, -7.234], [-0.002, -0.038, -7.362], [0.064, 4.033, -7.265], [0.076, 8.335, -7.239], [-6.302, 4.141, -5.882], [-6.248, 8.311, -5.835], [2.13, 8.32, -5.898], [-2.078, 4.15, -5.947], [-2.072, 8.31, -5.945], [-2.078, 10.389, -4.298], [-6.233, 6.233, -4.298], [2.078, 6.233, -4.298], [-2.078, 2.078, -4.298], [-2.078, 6.233, -4.298], [-4.156, 2.078, -2.695], [-4.156, 6.233, -2.695], [-4.156, 10.389, -2.695], [0.0, 2.078, -2.695], [0.0, 6.233, -2.695], [-4.156, 4.156, -1.348], [-4.156, 8.311, -1.348], [0.0, 0.0, -1.348], [0.0, 4.156, -1.348], [0.0, 8.311, -1.348], [-6.233, 4.156, 0.0], [-6.233, 8.311, 0.0], [2.078, 8.311, 0.0], [-2.078, 4.156, 0.0], [-2.078, 8.311, 0.0], [-2.078, 10.389, 1.603], [-6.233, 6.233, 1.603], [2.078, 6.233, 1.603], [-2.078, 2.078, 1.603], [-2.078, 6.233, 1.603], [-4.156, 2.078, 3.206], [-4.156, 6.233, 3.206], [-4.156, 10.389, 3.206], [0.0, 2.078, 3.206], [0.0, 6.233, 3.206], [-4.156, 4.156, 4.554], [-4.156, 8.311, 4.554], [0.0, 0.0, 4.554], [0.0, 4.156, 4.554], [0.0, 8.311, 4.554], [-6.241, 4.143, 5.901], [-6.216, 8.234, 5.917], [2.074, 8.326, 5.907], [-2.082, 4.164, 5.841], [-2.081, 8.297, 5.948], [2.167, 6.198, 7.43], [-2.193, 2.142, 7.459], [-2.07, 6.163, 7.507], [-2.087, 10.405, 7.533], [-6.206, 6.16, 7.579], [0.094, 6.15, 9.024], [-0.117, 2.14, 9.023], [-4.089, 5.918, 9.162], [-4.192, 2.184, 9.178], [-4.159, 10.404, 9.18], [0.106, 8.294, 10.197], [-3.978, 8.117, 10.216], [-0.255, 0.14, 10.452], [0.108, 4.148, 10.486], [-4.197, 3.981, 11.046], [-1.898, 7.882, 11.564], [-5.94, 7.742, 11.668], [-6.578, 5.194, 11.678], [1.842, 8.341, 11.894], [-1.804, 4.262, 12.062], [-2.852, 10.166, 12.211], [-3.075, 2.262, 13.46], [-3.798, 7.846, 13.467], [-0.305, 0.811, 13.478], [-1.032, 6.401, 13.526], [-5.744, 3.644, 13.526], [1.739, 5.162, 13.571], [-6.218, 6.419, 14.249], [-1.356, 9.129, 14.341], [-3.426, 5.021, 14.371], [-0.64, 3.584, 14.386], [1.378, 7.776, 14.444], [-4.148, 10.53, 14.447], [-1.738, 1.458, 15.251], [-2.453, 7.013, 15.259], [-5.236, 8.394, 15.264], [-7.266, 4.225, 15.257], [-4.494, 2.814, 15.265], [0.301, 5.598, 15.308], [-4.263, 6.846, 15.577], [0.6, 9.621, 15.608], [3.375, 8.246, 15.623], [-1.485, 5.454, 15.63], [1.291, 4.077, 15.626], [-2.159, 11.0, 15.627], [-2.553, 3.307, 16.526], [-5.321, 4.696, 16.532], [-3.255, 8.845, 16.537], [0.231, 1.922, 16.536], [-0.491, 7.47, 16.558], [2.284, 6.08, 16.576], [-5.689, 7.422, 17.439], [-3.607, 11.586, 17.453], [-0.154, 4.649, 17.459], [1.928, 8.82, 17.444], [-2.928, 6.046, 17.435], [-0.84, 10.194, 17.449], [-6.764, 5.27, 18.376], [-4.692, 9.42, 18.385], [-1.222, 2.5, 18.37], [0.841, 6.653, 18.388], [-3.997, 3.884, 18.374], [-1.925, 8.044, 18.384], [-5.8, 3.733, 18.733], [-3.732, 7.886, 18.74], [-0.261, 0.965, 18.737], [1.81, 5.109, 18.75], [-3.034, 2.352, 18.734], [-0.964, 6.5, 18.745], [-2.73, 9.891, 19.674], [-4.802, 5.738, 19.665], [2.814, 7.118, 19.667], [0.741, 2.968, 19.67], [0.041, 8.512, 19.673], [-2.036, 4.352, 19.67], [-5.17, 8.46, 20.568], [-7.246, 4.308, 20.56], [0.367, 5.693, 20.564], [-1.708, 1.536, 20.555], [-2.406, 7.077, 20.567], [-4.479, 2.923, 20.562], [-6.241, 6.318, 21.491], [-4.173, 10.462, 21.494], [-0.703, 3.551, 21.486], [1.37, 7.697, 21.486], [-3.475, 4.936, 21.492], [-1.404, 9.079, 21.496], [-5.282, 4.778, 21.856], [-3.208, 8.928, 21.864], [0.26, 2.004, 21.851], [2.336, 6.157, 21.861], [-2.514, 3.395, 21.852], [-0.442, 7.545, 21.859], [-2.209, 10.932, 22.779], [-4.282, 6.78, 22.802], [3.337, 8.157, 22.761], [1.262, 4.004, 22.784], [0.559, 9.546, 22.762], [-1.517, 5.396, 22.794]]}}, {"contact_face": "(130)", "contact_strains_percent": [3.7, -0.5], "area_angstrom2": 86.3, "formula": "Al20As45B44In20Nb50", "electron_barrier_eV": 0.51, "hole_barrier_eV": 0.85, "interface_energy_J_per_m2": 1.9, "rough_electron_barriers_at_the_semiconductors_upper_and_lower_faces_from_the_field_in_its_middle_eV": [0.22, 0.8], "k_mesh": [4, 4, 1], "largest_force_eV_per_angstrom": 0.041, "relaxation_settled": true, "thickest_mixed_layer_angstrom": 1.1, "contact_atoms": 94, "contact_atoms_over_3.6_angstrom_from_the_semiconductors": 58, "structure_from_the_learned_potential": {"lattice_angstrom": [[4.156, 8.311, 0.0], [-8.311, 4.156, 0.0], [-1.587, 4.817, 37.701]], "species": ["B", "B", "B", "B", "Nb", "Nb", "Nb", "Nb", "Nb", "Nb", "Nb", "Nb", "B", "B", "B", "B", "B", "B", "B", "B", "Nb", "Nb", "Nb", "Nb", "Nb", "Nb", "Nb", "Nb", "B", "B", "As", "As", "As", "As", "Nb", "As", "In", "In", "In", "In", "In", "As", "As", "As", "As", "As", "Al", "Al", "Al", "Al", "Al", "As", "As", "As", "As", "As", "In", "In", "In", "In", "In", "As", "As", "As", "As", "As", "Al", "Al", "Al", "Al", "Al", "As", "As", "As", "As", "As", "In", "In", "In", "In", "In", "As", "As", "As", "As", "As", "Al", "Al", "Al", "Al", "Al", "As", "As", "As", "As", "As", "In", "In", "In", "In", "In", "As", "As", "As", "As", "As", "Al", "Al", "Al", "Al", "Al", "As", "As", "As", "Nb", "As", "As", "B", "Nb", "B", "Nb", "Nb", "Nb", "Nb", "Nb", "Nb", "Nb", "B", "B", "B", "B", "B", "B", "B", "B", "Nb", "Nb", "Nb", "Nb", "Nb", "Nb", "Nb", "Nb", "B", "B", "B", "B", "B", "B", "B", "B", "Nb", "Nb", "Nb", "Nb", "Nb", "Nb", "Nb", "Nb", "B", "B", "B", "B", "B", "B", "B", "B", "Nb", "Nb", "Nb", "Nb", "Nb", "Nb", "Nb", "Nb", "B", "B", "B", "B"], "cartesian_positions_angstrom": [[0.56, 8.332, -15.939], [-0.483, 1.057, -15.922], [-2.554, 7.29, -15.92], [-5.682, 6.247, -15.895], [-3.876, 11.244, -15.647], [-1.787, 5.018, -15.652], [-4.924, 3.98, -15.647], [1.311, 6.044, -15.629], [-2.589, 2.174, -15.446], [-1.531, 9.435, -15.418], [-4.646, 8.387, -15.341], [0.525, 3.203, -15.336], [2.343, 8.195, -15.157], [-0.769, 7.164, -15.138], [-3.906, 6.106, -15.12], [-7.032, 5.075, -15.102], [-1.38, 3.431, -13.806], [1.821, 4.504, -13.787], [-4.375, 2.385, -13.811], [-3.261, 9.697, -13.788], [0.582, 8.426, -13.567], [-2.531, 7.324, -13.554], [-0.561, 1.1, -13.553], [-5.674, 6.224, -13.512], [2.828, 6.589, -13.247], [-3.327, 4.493, -13.223], [-6.508, 3.423, -13.191], [-0.242, 5.637, -13.152], [-1.56, 9.57, -13.076], [-2.648, 2.298, -13.096], [-4.65, 8.442, -12.492], [0.47, 3.279, -12.477], [-1.027, 8.107, -11.511], [3.933, 8.004, -11.41], [-4.255, 2.245, -11.411], [-5.148, 4.717, -11.356], [-2.167, 5.632, -10.577], [-1.601, 1.985, -10.468], [1.856, 6.032, -10.498], [-6.05, 6.984, -10.004], [-2.531, 10.532, -10.06], [-4.141, 2.12, -8.742], [-0.119, 6.174, -8.734], [-3.907, 6.3, -8.606], [0.134, 2.109, -8.536], [-4.493, 10.301, -8.466], [-4.144, 4.183, -7.317], [-4.077, 8.282, -7.153], [-0.031, -0.021, -7.227], [-0.01, 4.195, -7.237], [-0.025, 8.304, -7.389], [-6.22, 4.147, -5.931], [-6.223, 8.295, -5.894], [2.021, 8.321, -5.934], [-2.092, 4.156, -5.905], [-1.998, 8.327, -5.882], [-2.078, 10.389, -4.298], [-6.233, 6.233, -4.298], [2.078, 6.233, -4.298], [-2.078, 2.078, -4.298], [-2.078, 6.233, -4.298], [-4.156, 2.078, -2.695], [-4.156, 6.233, -2.695], [-4.156, 10.389, -2.695], [0.0, 2.078, -2.695], [0.0, 6.233, -2.695], [-4.156, 4.156, -1.348], [-4.156, 8.311, -1.348], [0.0, 0.0, -1.348], [0.0, 4.156, -1.348], [0.0, 8.311, -1.348], [-6.233, 4.156, 0.0], [-6.233, 8.311, 0.0], [2.078, 8.311, 0.0], [-2.078, 4.156, 0.0], [-2.078, 8.311, 0.0], [-2.078, 10.389, 1.603], [-6.233, 6.233, 1.603], [2.078, 6.233, 1.603], [-2.078, 2.078, 1.603], [-2.078, 6.233, 1.603], [-4.156, 2.078, 3.206], [-4.156, 6.233, 3.206], [-4.156, 10.389, 3.206], [0.0, 2.078, 3.206], [0.0, 6.233, 3.206], [-4.156, 4.156, 4.554], [-4.156, 8.311, 4.554], [0.0, 0.0, 4.554], [0.0, 4.156, 4.554], [0.0, 8.311, 4.554], [-6.205, 4.143, 5.949], [-6.236, 8.274, 5.893], [2.064, 8.371, 5.894], [-2.116, 4.169, 5.917], [-2.049, 8.254, 5.925], [2.087, 6.253, 7.386], [-1.948, 10.332, 7.506], [-2.326, 2.114, 7.534], [-6.171, 6.23, 7.546], [-2.094, 6.198, 7.574], [-0.133, 2.174, 8.959], [-4.1, 10.308, 8.934], [0.074, 6.292, 9.041], [-4.139, 6.199, 9.244], [-0.056, 10.348, 9.529], [4.071, 8.325, 10.029], [0.219, 4.202, 10.315], [-4.361, 8.371, 10.424], [-0.254, 7.986, 10.872], [-4.276, 4.293, 10.962], [2.319, 7.531, 11.475], [-1.831, 4.765, 11.516], [-6.649, 4.346, 11.587], [-2.468, 1.882, 11.642], [-6.269, 8.085, 11.93], [-3.076, 9.028, 12.609], [0.073, 10.02, 13.252], [-2.209, 6.699, 13.279], [-1.043, 2.647, 13.298], [-0.324, 0.511, 13.352], [-5.531, 5.834, 13.365], [0.733, 7.834, 13.442], [-5.287, 10.114, 13.613], [-0.008, 4.87, 13.629], [-3.158, 3.875, 13.665], [-2.045, 11.201, 13.693], [-1.221, 8.902, 13.935], [-2.391, 1.598, 13.996], [0.603, 2.528, 14.016], [-4.324, 7.749, 14.013], [-3.894, 11.331, 15.225], [1.295, 6.115, 15.23], [-1.8, 5.112, 15.256], [-4.932, 4.094, 15.283], [-3.104, 9.071, 15.492], [-6.25, 8.023, 15.5], [-0.008, 10.115, 15.6], [-1.077, 2.818, 15.602], [-3.889, 6.216, 15.785], [-0.801, 7.25, 15.795], [-7.03, 5.164, 15.799], [2.321, 8.266, 15.808], [-5.23, 10.16, 16.015], [-0.039, 4.97, 16.028], [-2.112, 11.223, 16.062], [-3.156, 3.946, 16.074], [-2.589, 7.447, 17.435], [-5.701, 6.402, 17.432], [0.527, 8.468, 17.467], [-0.513, 1.195, 17.459], [-3.908, 11.379, 17.683], [1.292, 6.184, 17.681], [-4.945, 4.124, 17.708], [-1.822, 5.161, 17.697], [0.508, 3.355, 17.974], [-2.615, 2.31, 18.003], [-4.689, 8.554, 17.953], [-1.578, 9.586, 17.981], [-0.804, 7.304, 18.234], [-3.928, 6.274, 18.217], [2.302, 8.331, 18.243], [-7.052, 5.222, 18.232], [-3.375, 9.773, 19.611], [1.826, 4.584, 19.607], [-4.406, 2.492, 19.633], [-1.284, 3.539, 19.621], [-0.532, 1.251, 19.876], [0.51, 8.52, 19.89], [-5.722, 6.457, 19.849], [-2.6, 7.494, 19.863], [-0.275, 5.695, 20.155], [-3.387, 4.648, 20.135], [2.837, 6.731, 20.154], [-6.507, 3.61, 20.141], [-1.588, 9.633, 20.41], [-4.708, 8.61, 20.383], [-2.63, 2.358, 20.419], [0.484, 3.409, 20.392]]}, "structure_relaxed_in_r2scan": {"lattice_angstrom": [[4.156, 8.311, 0.0], [-8.311, 4.156, 0.0], [-1.566, 4.792, 37.676]], "species": ["B", "B", "B", "B", "Nb", "Nb", "Nb", "Nb", "Nb", "Nb", "Nb", "Nb", "B", "B", "B", "B", "B", "B", "B", "B", "Nb", "Nb", "Nb", "Nb", "Nb", "Nb", "Nb", "Nb", "B", "B", "As", "As", "As", "As", "Nb", "As", "In", "In", "In", "In", "In", "As", "As", "As", "As", "As", "Al", "Al", "Al", "Al", "Al", "As", "As", "As", "As", "As", "In", "In", "In", "In", "In", "As", "As", "As", "As", "As", "Al", "Al", "Al", "Al", "Al", "As", "As", "As", "As", "As", "In", "In", "In", "In", "In", "As", "As", "As", "As", "As", "Al", "Al", "Al", "Al", "Al", "As", "As", "As", "As", "As", "In", "In", "In", "In", "In", "As", "As", "As", "As", "As", "Al", "Al", "Al", "Al", "Al", "As", "As", "As", "Nb", "As", "As", "B", "Nb", "B", "Nb", "Nb", "Nb", "Nb", "Nb", "Nb", "Nb", "B", "B", "B", "B", "B", "B", "B", "B", "Nb", "Nb", "Nb", "Nb", "Nb", "Nb", "Nb", "Nb", "B", "B", "B", "B", "B", "B", "B", "B", "Nb", "Nb", "Nb", "Nb", "Nb", "Nb", "Nb", "Nb", "B", "B", "B", "B", "B", "B", "B", "B", "Nb", "Nb", "Nb", "Nb", "Nb", "Nb", "Nb", "Nb", "B", "B", "B", "B"], "cartesian_positions_angstrom": [[0.56, 8.339, -15.939], [-0.498, 1.065, -15.902], [-2.556, 7.294, -15.918], [-5.691, 6.254, -15.889], [-3.889, 11.251, -15.645], [-1.803, 5.019, -15.659], [-4.934, 3.979, -15.662], [1.299, 6.052, -15.648], [-2.602, 2.185, -15.442], [-1.543, 9.444, -15.418], [-4.654, 8.382, -15.348], [0.514, 3.206, -15.352], [2.333, 8.203, -15.166], [-0.778, 7.168, -15.153], [-3.92, 6.104, -15.109], [-7.046, 5.071, -15.08], [-1.385, 3.43, -13.804], [1.793, 4.516, -13.811], [-4.382, 2.376, -13.822], [-3.264, 9.694, -13.795], [0.57, 8.419, -13.574], [-2.524, 7.33, -13.559], [-0.595, 1.106, -13.509], [-5.69, 6.244, -13.493], [2.829, 6.572, -13.283], [-3.341, 4.485, -13.233], [-6.502, 3.406, -13.16], [-0.242, 5.611, -13.188], [-1.559, 9.558, -13.087], [-2.677, 2.286, -13.109], [-4.62, 8.446, -12.517], [0.466, 3.273, -12.479], [-1.011, 8.121, -11.513], [3.878, 7.973, -11.388], [-4.268, 2.274, -11.422], [-5.105, 4.768, -11.346], [-2.16, 5.594, -10.574], [-1.552, 2.157, -10.537], [1.898, 5.836, -10.448], [-6.052, 7.045, -9.942], [-2.527, 10.576, -10.046], [-4.144, 2.095, -8.712], [-0.125, 6.176, -8.743], [-3.914, 6.278, -8.575], [0.121, 2.08, -8.533], [-4.47, 10.31, -8.43], [-4.148, 4.166, -7.306], [-4.07, 8.274, -7.14], [-0.027, -0.023, -7.21], [-0.022, 4.188, -7.248], [-0.034, 8.285, -7.389], [-6.222, 4.149, -5.912], [-6.231, 8.298, -5.89], [2.015, 8.317, -5.925], [-2.096, 4.154, -5.894], [-1.996, 8.32, -5.864], [-2.078, 10.389, -4.298], [-6.233, 6.233, -4.298], [2.078, 6.233, -4.298], [-2.078, 2.078, -4.298], [-2.078, 6.233, -4.298], [-4.156, 2.078, -2.695], [-4.156, 6.233, -2.695], [-4.156, 10.389, -2.695], [0.0, 2.078, -2.695], [0.0, 6.233, -2.695], [-4.156, 4.156, -1.348], [-4.156, 8.311, -1.348], [0.0, 0.0, -1.348], [0.0, 4.156, -1.348], [0.0, 8.311, -1.348], [-6.233, 4.156, 0.0], [-6.233, 8.311, 0.0], [2.078, 8.311, 0.0], [-2.078, 4.156, 0.0], [-2.078, 8.311, 0.0], [-2.078, 10.389, 1.603], [-6.233, 6.233, 1.603], [2.078, 6.233, 1.603], [-2.078, 2.078, 1.603], [-2.078, 6.233, 1.603], [-4.156, 2.078, 3.206], [-4.156, 6.233, 3.206], [-4.156, 10.389, 3.206], [0.0, 2.078, 3.206], [0.0, 6.233, 3.206], [-4.156, 4.156, 4.554], [-4.156, 8.311, 4.554], [0.0, 0.0, 4.554], [0.0, 4.156, 4.554], [0.0, 8.311, 4.554], [-6.208, 4.144, 5.939], [-6.235, 8.277, 5.892], [2.064, 8.376, 5.894], [-2.116, 4.166, 5.916], [-2.054, 8.27, 5.914], [2.085, 6.255, 7.39], [-1.947, 10.34, 7.506], [-2.309, 2.115, 7.548], [-6.174, 6.228, 7.546], [-2.11, 6.212, 7.559], [-0.121, 2.18, 8.966], [-4.104, 10.326, 8.928], [0.055, 6.276, 9.03], [-4.144, 6.21, 9.25], [-0.069, 10.319, 9.496], [4.072, 8.336, 10.044], [0.247, 4.199, 10.328], [-4.431, 8.387, 10.418], [-0.29, 7.913, 10.9], [-4.266, 4.313, 10.974], [2.317, 7.557, 11.475], [-1.81, 4.796, 11.521], [-6.625, 4.307, 11.581], [-2.514, 1.882, 11.63], [-6.271, 8.079, 11.968], [-3.098, 9.072, 12.604], [0.05, 10.031, 13.25], [-2.241, 6.725, 13.272], [-1.045, 2.661, 13.254], [-0.317, 0.534, 13.346], [-5.518, 5.846, 13.374], [0.74, 7.874, 13.45], [-5.304, 10.123, 13.611], [0.002, 4.875, 13.623], [-3.159, 3.884, 13.658], [-2.056, 11.195, 13.704], [-1.227, 8.911, 13.937], [-2.392, 1.612, 13.987], [0.601, 2.56, 14.0], [-4.347, 7.754, 14.009], [-3.898, 11.353, 15.232], [1.288, 6.131, 15.235], [-1.802, 5.128, 15.262], [-4.936, 4.11, 15.278], [-3.109, 9.086, 15.49], [-6.242, 8.032, 15.484], [-0.011, 10.127, 15.584], [-1.077, 2.84, 15.576], [-3.885, 6.227, 15.778], [-0.801, 7.261, 15.782], [-7.029, 5.189, 15.783], [2.315, 8.287, 15.818], [-5.221, 10.179, 16.017], [-0.034, 4.984, 16.019], [-2.105, 11.237, 16.059], [-3.163, 3.956, 16.059], [-2.584, 7.456, 17.416], [-5.699, 6.403, 17.408], [0.528, 8.469, 17.451], [-0.509, 1.204, 17.438], [-3.905, 11.393, 17.678], [1.292, 6.195, 17.675], [-4.944, 4.128, 17.692], [-1.821, 5.171, 17.68], [0.507, 3.355, 17.954], [-2.613, 2.312, 17.985], [-4.689, 8.557, 17.943], [-1.577, 9.594, 17.966], [-0.803, 7.307, 18.216], [-3.922, 6.276, 18.197], [2.301, 8.34, 18.226], [-7.042, 5.23, 18.211], [-3.367, 9.767, 19.595], [1.836, 4.574, 19.59], [-4.398, 2.489, 19.611], [-1.283, 3.535, 19.602], [-0.525, 1.249, 19.855], [0.511, 8.518, 19.868], [-5.711, 6.45, 19.826], [-2.592, 7.483, 19.839], [-0.27, 5.68, 20.144], [-3.38, 4.64, 20.116], [2.845, 6.719, 20.134], [-6.5, 3.602, 20.124], [-1.583, 9.626, 20.393], [-4.706, 8.599, 20.368], [-2.62, 2.354, 20.399], [0.491, 3.4, 20.378]]}}], "notes_on_the_results": {"notes": ["in cells 1, 2 and 3 the two interfaces together are rich in the semiconductor's anions, as the search could choose among a face's endings and add atoms; a real contact with fewer to draw on could have another barrier", "the search could add or remove atoms at the chemical potentials given, as if from a reservoir, and the interface energy includes what that gained; had the two crystals been their only source, with pure elements left over or the alloy's proportions shifted, the same cells would give 2.49 J/m², or less if those elements reacted in turn", "along (001) this ordered alloy is a stack of pure planes, and the search tried only three of each face's four endings, so which parent compound's layer meets the contact, and a surplus of up to a plane, may come from that limit or from only a slight preference"]}, "run_times": ["structure search with the learned potential PET-MAD, 8 runs (120 to 224 atoms): 581 to 1,313 s each on 16 vCPUs (AMD EPYC).", "r²SCAN relaxation in our DFT code, 3 runs (179 to 196 atoms): 175 to 669 s each on 16 vCPUs (AMD EPYC, Intel Xeon).", "r²SCAN single point in our DFT code (182 atoms): 255 s on 60 vCPUs (AMD EPYC).", "r²SCAN single point in our DFT code, 2 runs (179 to 196 atoms): 231 to 299 s each on 60 vCPUs (AMD EPYC, Intel Xeon)."]}